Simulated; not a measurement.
{"formula": "La3Pd7Ga4", "space_group": "C2/m", "property": "relaxed structure and formation energy", "method": {"name": "r²SCAN", "program": "dft", "known_error": "On alloys and other crystals with few anions or none in our tests, it missed measured formation enthalpies by 0.05 eV per atom and volumes by 1.5% on average. Its competing phases and elements may have used any of our builds. Put on one zero, their energies agreed within 0.13 meV per atom in nine of ten, but about one magnetic run in fifty ended in another state."}, "notes": ["A learned potential took the relaxation's first steps, and DFT finished it. No distortion of lower symmetry was looked for, except any that an order of spins or orbitals brings, so the crystal may be unstable against one.", "The hull is built from a list of measured and predicted phases of these elements, in the same method. Most of those were relaxed by a learned potential and then loosely by DFT, which in a few left the potential's cell as it was.", "In our tests the cohesive energies of 22 transition metals missed by 0.4 eV per atom on average, and a compound carries its elements' errors in proportion.", "The states at the Fermi level are averaged over about 0.1 eV.", "A label such as La1 counts that element's sites, in the structure's order.", "The formation energy is relative to double hcp La, fcc Pd (ferromagnetic in r²SCAN, unlike the real metal; the moments lower that metal by about 10 meV per Pd atom) and α-Ga.", "Our list of phases has no other structure of this formula, so none was compared."], "values": {"formation_energy_eV_per_atom": -0.856, "energy_above_hull_meV_per_atom": 19, "cohesive_energy_eV_per_atom": 4.56, "band_gap_eV": 0.0, "states_at_fermi_level_per_eV_per_atom": 0.47, "unenhanced_sommerfeld_coefficient_mJ_per_K2_per_mol_of_atoms": 1.12, "density_g_per_cm3": 8.88, "volume_Å3_per_atom": 19.25, "magnetic_order": "none", "dimensions_of_bonding": 3, "is_polar": false, "nearest_neighbours_Å": {"Pd–Ga": 2.53, "La–Pd": 2.99}, "neighbours": {"La1": "10 Pd (2 at 2.99, 4 at 3.35 and 4 at 3.62 Å) and 6 Ga (2 at 3.06 and 4 at 3.43 Å)", "La2": "10 Pd (8 at 3.08 to 3.15 and 2 at 3.55 to 3.60 Å) and 5 Ga (2 at 3.18, 2 at 3.22 and 1 at 3.28 Å)", "Pd1": "2 Ga at 2.67 Å, 6 Pd (2 at 2.81 and 4 at 3.06 Å) and 4 La at 3.14 Å [cuboctahedron]", "Pd2": "3 Ga (2 at 2.53 and 1 at 2.74 Å), 3 Pd at 2.81 Å and 4 La (1 at 2.99, 2 at 3.08 and 1 at 3.60 Å) [1 more Ga at 3.32 Å]", "Pd3": "4 Ga (1 at 2.57, 1 at 2.62 and 2 at 2.69 Å), 1 Pd at 2.78 Å and 5 La (2 at 3.09, 1 at 3.55 and 2 at 3.62 Å) [2 more Pd at 3.39 Å]", "Pd4": "3 Ga (2 at 2.64 and 1 at 2.73 Å), 5 Pd (1 at 2.78, 2 at 2.81 and 2 at 3.06 Å) and 4 La (1 at 3.13, 1 at 3.15 and 2 at 3.35 Å)", "Ga1": "6 Pd at 2.57 to 2.69 Å and 3 La (1 at 3.06 and 2 at 3.18 Å)", "Ga2": "5 Pd at 2.53 to 2.74 Å and 5 La (2 at 3.22, 1 at 3.28 and 2 at 3.43 Å)"}, "shortest_distances_of_other_pairs_Å": {"Ga–Ga": 3.56}, "lowest_mixture_of_other_formulas": [{"formula": "LaPd2Ga", "space_group": "Pnma", "share_of_atoms": 0.714, "formation_energy_eV_per_atom": -0.898, "structure_is_from": "the Materials Project"}, {"formula": "LaPd6Ga4", "space_group": "P-6m2", "share_of_atoms": 0.196, "formation_energy_eV_per_atom": -0.795, "structure_is_from": "Alexandria"}, {"formula": "LaPd2Ga2", "space_group": "P4/nmm", "share_of_atoms": 0.089, "formation_energy_eV_per_atom": -0.87, "structure_is_from": "the Materials Project"}], "energy_above_that_mixture_meV_per_atom": 19}, "structure": {"cell": {"a": 16.143, "b": 4.319, "c": 9.423, "beta": 124.89}, "sites": [["La", "2a", 0, 0, 0], ["La", "4i", 0.3281, 0, 0.3178], ["Pd", "2c", 0, 0, 0.5], ["Pd", "4i", 0.1279, 0, 0.8637], ["Pd", "4i", 0.3045, 0, 0.6694], ["Pd", "4i", 0.492, 0, 0.7213], ["Ga", "4i", 0.1228, 0, 0.3959], ["Ga", "4i", 0.3246, 0, 0.966]], "relaxed_in": "r²SCAN", "before_relaxation": {"source": "a calculated one from the Alexandria database", "space_group": "C2/m", "cell": {"a": 16.243, "b": 4.341, "c": 9.433, "beta": 124.49}, "sites": [["La", "2a", 0, 0, 0], ["La", "4i", 0.3279, 0, 0.3177], ["Pd", "2c", 0, 0, 0.5], ["Pd", "4i", 0.1295, 0, 0.8634], ["Pd", "4i", 0.3037, 0, 0.6653], ["Pd", "4i", 0.4931, 0, 0.7232], ["Ga", "4i", 0.1222, 0, 0.3948], ["Ga", "4i", 0.3249, 0, 0.9642]]}}, "notes_on_the_results": {"notes": ["The relaxed crystal is itself among the listed phases, one from Alexandria.", "No lower state came from starting with parallel spins."]}, "run_times": {"relaxation_and_ground_state": ["The learned potential PET-MAD, first guess at the structure, which DFT may not use (14 atoms): 13 s on 4 vCPUs (AMD EPYC).", "r²SCAN single point, 2 runs (14 atoms): 15 s (135 k-points, light settings) and 20 s (40 k-points, spin-polarised) on 4 vCPUs (AMD EPYC).", "r²SCAN single point, 3 runs (14 atoms): from 12 s (135 k-points, spin-polarised, light settings) to 16 s (324 k-points) on 16 vCPUs (AMD EPYC), summing to 42 s.", "r²SCAN relaxation (14 atoms, 135 k-points, 6 steps): 22 s on 16 vCPUs (AMD EPYC).", "r²SCAN single point with band energies (14 atoms, 189 k-points, bands at 214 k-points): 30 s on 16 vCPUs (AMD EPYC).", "Together these used 28 vCPU-minutes."]}}